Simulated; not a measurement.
{"formula": "Mg2Ag8Au", "space_group": "C2/m", "property": "electric field gradients and quadrupole couplings", "method": {"name": "r²SCAN", "program": "dft", "known_error": "These runs use's own PAW data, which differ from the ground state's."}, "notes": ["The gradients are for atoms at rest. Vzz is the tensor's principal value of largest size. A coupling is the size of eQVzz/h, for the isotope's tabulated quadrupole moment Q (Stone, IAEA, INDC(NDS)-0833, 2021). A site's number counts its element's sites in the structure's order.", "Spin–orbit coupling is left out, which can move the gradients at and beside Au. In our tests it moved some heavy elements' by next to nothing, and Bi's in Bi₂Se₃ by over half."], "caution": "Some of these results are doubtful; see the notes after them.", "structure": {"cell": {"a": 14.815, "b": 4.123, "c": 6.553, "beta": 106.13}, "sites": [["Mg", "4i", 0.2766, 0, 0.3508], ["Ag", "4i", 0.0926, 0, 0.4524], ["Ag", "4i", 0.1796, 0, 0.9074], ["Ag", "4i", 0.3604, 0, 0.8146], ["Ag", "4i", 0.4571, 0, 0.2738], ["Au", "2a", 0, 0, 0]], "relaxed_in": "r²SCAN", "starting_structure": "a calculated one from the Alexandria database"}, "values": {"sites": {"Mg": {"Vzz_1e21_V_per_m2": 0.22, "asymmetry": 0.06, "isotope": "25Mg", "quadrupole_coupling_size_MHz": 1.05, "highest_NQR_line_MHz": 0.314}, "Ag1": {"Vzz_1e21_V_per_m2": -2.83, "asymmetry": 0.73}, "Ag2": {"Vzz_1e21_V_per_m2": -2.74, "asymmetry": 0.15}, "Ag3": {"Vzz_1e21_V_per_m2": 1.88, "asymmetry": 0.86}, "Ag4": {"Vzz_1e21_V_per_m2": 2.11, "asymmetry": 0.38}, "Au": {"Vzz_1e21_V_per_m2": 3.53, "asymmetry": 0.1, "Vzz_axis": "along b", "isotope": "197Au", "quadrupole_coupling_size_MHz": 46.7, "highest_NQR_line_MHz": 23.4}}}, "ground_state": {"method": "r²SCAN", "program": "dft", "energy_above_hull_meV_per_atom": 59, "magnetic_order": "none"}, "notes_on_the_results": {"notes": ["At Au, a coarser mesh of k-points changes the gradient by 13%.", "By Löwdin's projections in the DFT code, Au's d orbitals hold 9.82 electrons, and dxy + dx²−y² − (dxz + dyz)/2 − dz² is 0.00, with z along the axis of Vzz. These counts move charge from anions to cations, so they compare only between sites with like neighbours, and to about 0.03 electron. A positive imbalance makes Vzz more positive, but uneven p orbitals, which aren't counted, often outweigh it.", "The gradient at Au is less sure than the known error says. Those of linear gold(I) were 11 to 38% too small, and those of square-planar gold(III) up to 1.9 mm/s off, most of all where the measured one is near zero.", "At Mg, Ag1, Ag2, Ag3 and Ag4, a coarser mesh of k-points may change the gradient by up to a quarter, or by 0.04 × 10²¹ V/m² where it is small.", "Where the asymmetry is near 1, Vzz's sign and axis say little."]}, "run_times": {"this_property": ["r²SCAN single point with electric field gradients (11 atoms, 1,080 k-points): 43 s on 16 vCPUs (Intel Xeon).", "r²SCAN single point with electric field gradients on a coarser k-mesh as a check (11 atoms, 450 k-points): 89 s on 4 vCPUs (Intel Xeon).", "r²SCAN single point (11 atoms, 450 k-points): 38 s on 16 vCPUs (Intel Xeon).", "Together these used 28 vCPU-minutes."]}}